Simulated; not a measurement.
{"subject": "Diffusion of Zn along the Σ7 (21-30)[0001] symmetric tilt boundary of Ru (hcp)", "series": ["Solutes and the host's own atoms diffusing along the Σ7 (21-30)[0001] symmetric tilt boundary of Ru (hcp), in which the moving element changes", "Diffusion of Zn along grain boundaries of Ru (hcp), in which the boundary changes", "Diffusion of Zn along the Σ7 (21-30)[0001] symmetric tilt boundary of metals, in which the host changes"], "method": "Plane-wave PAW r²SCAN, at a cutoff of 450 eV, with no spin–orbit coupling, zero-point energy, tunnelling or entropy. The periodic cell has 108 sites and one defect, 8.3 Å from its images. Its size is fixed, as are the atoms at its second boundary, 12.2 Å away. The perfect crystal's cell has 96 sites, and meshes that are about as dense. A learned potential proposed the defect's forms and the hops between them, some of several atoms at once, within about 4.5 Å of the boundary. An optimiser of ours then relaxed on r²SCAN's forces the forms that might be lowest, and the forms and saddles of the lowest routes, aiming at 0.03 eV/Å, on 6 k-points and with a Gaussian smearing of 0.25 eV. Those runs had no spin. It passed by those of the host's hops that the potential, corrected by the case's DFT results, put about 0.3 eV or more under their route's top. For some lesser hop it found only a path that stays under the route's top, and no saddle. Hops in which atoms pass from site to site in a ring round the cell were left out. Each relaxed hop was traced from end to end, in steps that move no atom by more than about 1 Å, so a short one may have no points but its ends and its top. No frequencies were calculated. Each energy is a single point on 39 k-points, with a search for lower electronic states, extrapolated from a smearing of 0.15 eV. There the program solves a few k-points and interpolates to the rest, and the search's trials take a coarser mesh. The other methods are such single points on r²SCAN's deciding structures, on 39 k-points, scaled to their own volume of Ru: PBEsol (360 eV, lengths × 0.9954) and RPBE (360 eV, lengths × 1.0116). Lengths, charges and moments are r²SCAN's. A route is a chain of hops that carries Zn on without end, at least partly along the named direction, and its migration barrier is its highest point over that defect's lowest form. A guest and its vacancy or extra atom travel together, within about half the cell's width, so routes on which they part are left out. Each activation energy counts from the lowest state in its own cell, so where the boundary binds the mover it can have a higher one than the crystal and still carry more. An activation energy adds the cost of forming that defect from the lowest state of Zn in the same cell, with the host's atoms taken from or given to the perfect crystal.", "known_errors": "In random cases without a gap, a second search, twice as hard and on another potential, changed the easiest direction's value by 0.03 eV on average (2% of the mean value), and by over 0.1 eV in 4 of 32, and the other direction's by 0.02 eV on average (1% of the mean value), and by over 0.1 eV in 3 of 32. In tests, mostly of metals' grain boundaries, a new search in a cell of about twice the area changed the easiest direction's value by 0.15 eV on average (8% of the mean value), and by over 0.1 eV in 7 of 12, and the other direction's by 0.13 eV on average (6% of the mean value), and by over 0.1 eV in 3 of 11. One ordered boundary or interface at 0 K isn't a real one, which is more disordered and has many routes.", "lab_check": "This sort missed its lab check, of activation energies in metals. Differences between guests in one metal were off by 0.41 eV, or 148% of their measured size. Differences between metals' self-diffusion were off by 0.50 eV, or 54% of their measured size. Most guests' measurements are of the triple product, which includes segregation, and were compared with the route's top over the guest in the perfect crystal. The median of three of our higher-energy boundaries stood for a polycrystal. Each was taken in its easiest direction, though a real polycrystal needs the harder ones too.", "clean_boundary": {"method": "r²SCAN", "crystal": "hcp", "sigma": 7, "disorientation_deg": 21.79, "energy_J_m2": 1.841, "excess_volume_A": 0.29, "work_of_separation_J_m2": 5.22, "roomiest_hole_radius_A": 2.02, "roomiest_hole_radius_in_the_bulk_A": 1.89, "repeat_in_coincidence_cells": 1, "found_by": "A search of 1,330 trials on interatomic potentials, ranked by the learned PET-MAD, varied the grains' slide, the boundary's number of atoms and its repeat, at the crystal's composition. r²SCAN relaxed the lowest candidates, and this is the lowest of those that ended soundly, or the simplest that ties with it."}, "doubts": ["Some of these results are doubtful; see the notes after them."], "in_the_perfect_crystal": [{"defect": "Zn on a site", "searched": {"PET-MAD": {"starts": 5, "forms": 1}, "r²SCAN": {"forms": 1}}, "forms": [{"form": "A", "Zn": {"neighbours_A": {"Ru": [2.67, 2.67, 2.67, 2.67, 2.67, 2.67, 2.72, 2.72, 2.72, 2.72, 2.72, 2.73]}, "next_atom_beyond_those_A": 3.78, "Voronoi_volume_A3": 13.8, "from_the_nearest_Ru_site_A": 0.0, "Bader_charge_e": 0.32}, "over_the_lowest_form_eV": {"r²SCAN": 0.0}}], "lowest_form_over_the_lowest_state_of_Zn_here_eV": {"r²SCAN": 0.0, "PBEsol": 0.0, "RPBE": 0.0}}, {"defect": "Zn in place of Ru, with one Ru vacancy", "searched": {"PET-MAD": {"starts": 40, "forms": 10, "paths": 32}, "r²SCAN": {"forms": 8, "paths": 2, "further_tops_looked_at": 4}}, "forms": [{"form": "A", "Zn": {"neighbours_A": {"Ru": [2.63, 2.63, 2.67, 2.67, 2.69, 2.71, 2.71, 2.71, 2.71, 2.75, 2.75]}, "next_atom_beyond_those_A": 3.73, "Voronoi_volume_A3": 15.0, "from_the_nearest_Ru_site_A": 0.06, "Bader_charge_e": 0.3}, "emptiest_Ru_site_before_it_was_emptied": {"neighbours_A": {"Ru": [2.64, 2.64, 2.64, 2.64, 2.64, 2.64, 2.7, 2.7, 2.7, 2.7, 2.7, 2.7]}, "next_atom_beyond_those_A": 3.78, "Voronoi_volume_A3": 13.5}, "nearest_atom_to_that_site_now_A": 2.58, "Zn_to_that_A": 2.58, "over_the_lowest_form_eV": {"r²SCAN": 0.0}}, {"form": "B", "Zn": {"neighbours_A": {"Ru": [2.65, 2.65, 2.65, 2.65, 2.68, 2.68, 2.69, 2.71, 2.74, 2.75, 2.8]}, "next_atom_beyond_those_A": 3.72, "Voronoi_volume_A3": 15.0, "from_the_nearest_Ru_site_A": 0.05, "Bader_charge_e": 0.29}, "emptiest_Ru_site_before_it_was_emptied": {"neighbours_A": {"Ru": [2.64, 2.64, 2.64, 2.64, 2.64, 2.64, 2.7, 2.7, 2.7, 2.7, 2.7, 2.7]}, "next_atom_beyond_those_A": 3.78, "Voronoi_volume_A3": 13.5}, "nearest_atom_to_that_site_now_A": 2.61, "Zn_to_that_A": 2.65, "over_the_lowest_form_eV": {"r²SCAN": 0.06}}], "lowest_form_over_the_lowest_state_of_Zn_here_eV": {"r²SCAN": 2.55, "PBEsol": 2.76, "RPBE": 2.38}, "main_hops": [{"hop": 1, "between_forms": ["A", "A"], "atoms_that_move_A": [["Zn", 2.51]], "Zn_at_the_top": {"neighbours_A": {"Ru": [2.44, 2.44, 2.44, 2.44]}, "next_atom_beyond_those_A": 2.98, "Voronoi_volume_A3": 17.3, "Bader_charge_e": 0.37}, "top_over_its_two_ends_eV": {"r²SCAN": [0.93, 0.93]}, "top_over_the_lowest_form_eV": {"r²SCAN": 0.93}}, {"hop": 2, "between_forms": ["A", "B"], "atoms_that_move_A": [["Ru", 2.63]], "Ru_at_the_top": {"neighbours_A": {"Ru": [2.43, 2.43, 2.46], "Zn": [2.5]}, "next_atom_beyond_those_A": 2.95, "Voronoi_volume_A3": 17.3, "Bader_charge_e": 0.01}, "top_over_its_two_ends_eV": {"r²SCAN": [2.16, 2.1]}, "top_over_the_lowest_form_eV": {"r²SCAN": 2.16}}], "lowest_route_in_any_direction": {"hops_in_a_repeat": 6, "repeat_A": 4.26, "highest_hop": 2, "migration_barrier_eV": {"r²SCAN": 2.16, "PBEsol": 2.23, "RPBE": 2.02}}}, {"defect": "Zn as an interstitial, or on a site beside an interstitial Ru atom", "not_calculated": "The learned potential put this defect's forms, and any routes that it found, over 1 eV above another's."}], "at_the_boundary": [{"defect": "Zn on a site", "searched": {"PET-MAD": {"starts": 35, "forms": 19}, "r²SCAN": {"forms": 2}}, "forms": [{"form": "A", "Zn": {"height_A": 0.7, "neighbours_A": {"Ru": [2.67, 2.72, 2.75, 2.84, 2.84, 2.89, 2.9, 2.92, 2.92, 2.99, 2.99, 3.22, 3.31]}, "next_atom_beyond_those_A": 3.42, "Voronoi_volume_A3": 17.0, "from_the_nearest_Ru_site_A": 0.32, "Bader_charge_e": 0.39}, "over_the_lowest_form_eV": {"r²SCAN": 0.0}}], "lowest_form_over_the_lowest_state_of_Zn_here_eV": {"r²SCAN": 0.0, "PBEsol": 0.0, "RPBE": 0.0}}, {"defect": "Zn in place of Ru, with one Ru vacancy", "searched": {"PET-MAD": {"starts": 292, "forms": 265, "paths": 474}, "r²SCAN": {"forms": 21, "paths": 16, "further_tops_looked_at": 10}}, "forms": [{"form": "A", "Zn": {"height_A": 0.7, "neighbours_A": {"Ru": [2.37, 2.41, 2.48, 2.57, 2.57, 2.6, 2.6, 2.65, 2.75]}, "next_atom_beyond_those_A": 3.21, "Voronoi_volume_A3": 13.4, "from_the_nearest_Ru_site_A": 0.15, "Bader_charge_e": 0.25}, "emptiest_Ru_site_before_it_was_emptied": {"height_A": 0.61, "neighbours_A": {"Ru": [2.38, 2.41, 2.55, 2.62, 2.62, 2.65, 2.65, 2.69, 2.91, 3.07, 3.07]}, "next_atom_beyond_those_A": 3.51, "Voronoi_volume_A3": 14.0}, "nearest_atom_to_that_site_now_A": 2.1, "Zn_to_that_A": 4.26, "over_the_lowest_form_eV": {"r²SCAN": 0.0}}, {"form": "B", "Zn": {"height_A": 0.64, "neighbours_A": {"Ru": [2.38, 2.46, 2.55, 2.58, 2.58, 2.64, 2.69, 2.69, 2.8, 2.94, 2.94]}, "next_atom_beyond_those_A": 3.44, "Voronoi_volume_A3": 13.5, "from_the_nearest_Ru_site_A": 0.03, "Bader_charge_e": 0.28}, "emptiest_Ru_site_before_it_was_emptied": {"height_A": 1.77, "neighbours_A": {"Ru": [2.38, 2.56, 2.58, 2.58, 2.59, 2.6, 2.66, 2.66, 2.75, 2.75, 2.88]}, "next_atom_beyond_those_A": 3.57, "Voronoi_volume_A3": 13.3}, "nearest_atom_to_that_site_now_A": 2.11, "Zn_to_that_A": 4.89, "over_the_lowest_form_eV": {"r²SCAN": 0.54}}, {"form": "C", "Zn": {"height_A": 2.0, "neighbours_A": {"Ru": [2.48, 2.58, 2.58, 2.58, 2.61, 2.62, 2.65, 2.71, 2.72, 2.88]}, "next_atom_beyond_those_A": 3.57, "Voronoi_volume_A3": 14.6, "from_the_nearest_Ru_site_A": 0.11, "Bader_charge_e": 0.25}, "emptiest_Ru_site_before_it_was_emptied": {"height_A": 0.61, "neighbours_A": {"Ru": [2.38, 2.41, 2.55, 2.62, 2.62, 2.65, 2.65, 2.69, 2.91, 3.07, 3.07]}, "next_atom_beyond_those_A": 3.51, "Voronoi_volume_A3": 14.0}, "nearest_atom_to_that_site_now_A": 2.1, "Zn_to_that_A": 2.63, "over_the_lowest_form_eV": {"r²SCAN": 0.55}}, {"form": "D", "Zn": {"height_A": 0.14, "neighbours_A": {"Ru": [2.56, 2.61, 2.61, 2.73, 2.78, 2.78, 2.83, 2.84, 2.86, 2.98, 3.28]}, "next_atom_beyond_those_A": 3.7, "Voronoi_volume_A3": 16.8, "from_the_nearest_Ru_site_A": 0.47, "Bader_charge_e": 0.33}, "emptiest_Ru_site_before_it_was_emptied": {"height_A": 1.77, "neighbours_A": {"Ru": [2.38, 2.56, 2.58, 2.58, 2.59, 2.6, 2.66, 2.66, 2.75, 2.75, 2.88]}, "next_atom_beyond_those_A": 3.57, "Voronoi_volume_A3": 13.3}, "nearest_atom_to_that_site_now_A": 1.92, "Zn_to_that_A": 1.92, "over_the_lowest_form_eV": {"r²SCAN": 0.55}}, {"form": "E", "Zn": {"height_A": 0.95, "neighbours_A": {"Ru": [2.53, 2.64, 2.64, 2.67, 2.75, 2.75, 2.78, 2.89, 2.91, 2.92, 2.92, 3.16]}, "next_atom_beyond_those_A": 3.87, "Voronoi_volume_A3": 15.2, "from_the_nearest_Ru_site_A": 0.14, "Bader_charge_e": 0.3}, "emptiest_Ru_site_before_it_was_emptied": {"height_A": 1.77, "neighbours_A": {"Ru": [2.38, 2.56, 2.58, 2.58, 2.59, 2.6, 2.66, 2.66, 2.75, 2.75, 2.88]}, "next_atom_beyond_those_A": 3.57, "Voronoi_volume_A3": 13.3}, "nearest_atom_to_that_site_now_A": 2.09, "Zn_to_that_A": 3.69, "over_the_lowest_form_eV": {"r²SCAN": 1.01}}, {"form": "F", "Zn": {"height_A": 2.08, "neighbours_A": {"Ru": [2.61, 2.64, 2.68, 2.7, 2.7, 2.71, 2.72, 2.74, 2.75, 2.75, 2.81]}, "next_atom_beyond_those_A": 3.41, "Voronoi_volume_A3": 15.2, "from_the_nearest_Ru_site_A": 0.11, "Bader_charge_e": 0.32}, "emptiest_Ru_site_before_it_was_emptied": {"height_A": 1.97, "neighbours_A": {"Ru": [2.56, 2.6, 2.62, 2.62, 2.63, 2.63, 2.63, 2.65, 2.65, 2.65, 2.9]}, "next_atom_beyond_those_A": 3.69, "Voronoi_volume_A3": 13.7}, "nearest_atom_to_that_site_now_A": 2.4, "Zn_to_that_A": 2.55, "over_the_lowest_form_eV": {"r²SCAN": 1.63}}, {"form": "G", "Zn": {"height_A": 0.77, "neighbours_A": {"Ru": [2.55, 2.58, 2.58, 2.7, 2.86, 2.86, 2.88, 2.88, 3.09, 3.13]}, "next_atom_beyond_those_A": 3.25, "Voronoi_volume_A3": 17.0, "from_the_nearest_Ru_site_A": 0.34, "Bader_charge_e": 0.28}, "emptiest_Ru_site_before_it_was_emptied": {"height_A": 0.59, "neighbours_A": {"Ru": [2.64, 2.64, 2.64, 2.64, 2.65, 2.66, 2.66, 2.7, 2.71, 2.76, 2.88, 2.91]}, "next_atom_beyond_those_A": 3.68, "Voronoi_volume_A3": 14.0}, "nearest_atom_to_that_site_now_A": 2.39, "Zn_to_that_A": 2.39, "over_the_lowest_form_eV": {"r²SCAN": 1.7}}, {"form": "H", "Zn": {"height_A": 2.0, "neighbours_A": {"Ru": [2.5, 2.57, 2.61, 2.63, 2.63, 2.65, 2.72, 2.72, 2.78, 2.8]}, "next_atom_beyond_those_A": 3.61, "Voronoi_volume_A3": 15.2, "from_the_nearest_Ru_site_A": 0.11, "Bader_charge_e": 0.27}, "emptiest_Ru_site_before_it_was_emptied": {"height_A": 2.08, "neighbours_A": {"Ru": [2.64, 2.64, 2.65, 2.65, 2.67, 2.69, 2.71, 2.71, 2.71, 2.74, 2.77, 2.79]}, "next_atom_beyond_those_A": 3.6, "Voronoi_volume_A3": 13.9}, "nearest_atom_to_that_site_now_A": 2.56, "Zn_to_that_A": 2.56, "over_the_lowest_form_eV": {"r²SCAN": 1.75}}], "main_hops": [{"hop": 1, "between_forms": ["C", "A"], "atoms_that_move_A": [["Zn", 2.55], ["Ru", 2.45]], "Zn_at_the_top": {"height_A": 0.77, "neighbours_A": {"Ru": [2.39, 2.44, 2.46, 2.51, 2.59, 2.66, 2.8, 2.84, 2.87]}, "next_atom_beyond_those_A": 3.07, "Voronoi_volume_A3": 14.2, "Bader_charge_e": 0.25}, "top_over_its_two_ends_eV": {"r²SCAN": [0.81, 1.36]}, "top_over_the_lowest_form_eV": {"r²SCAN": 1.36}}, {"hop": 2, "between_forms": ["B", "D"], "atoms_that_move_A": [["Ru", 2.6], ["Ru", 2.56]], "Ru_at_the_top": {"height_A": 1.97, "neighbours_A": {"Ru": [2.43, 2.44, 2.51, 2.6, 2.66, 2.82, 2.85, 2.94, 3.14, 3.15], "Zn": [2.51]}, "next_atom_beyond_those_A": 3.52, "Voronoi_volume_A3": 14.6, "Bader_charge_e": -0.06}, "top_over_its_two_ends_eV": {"r²SCAN": [1.32, 1.31]}, "top_over_the_lowest_form_eV": {"r²SCAN": 1.86}}, {"hop": 3, "between_forms": ["H", "F"], "atoms_that_move_A": [["Zn", 2.45]], "Zn_at_the_top": {"height_A": 1.96, "neighbours_A": {"Ru": [2.41, 2.48, 2.49, 2.52, 2.6]}, "next_atom_beyond_those_A": 2.99, "Voronoi_volume_A3": 17.1, "Bader_charge_e": 0.34}, "top_over_its_two_ends_eV": {"r²SCAN": [0.52, 0.64]}, "top_over_the_lowest_form_eV": {"r²SCAN": 2.27}}, {"hop": 4, "between_forms": ["H", "C"], "atoms_that_move_A": [["Ru", 2.68]], "Ru_at_the_top": {"height_A": 1.07, "neighbours_A": {"Ru": [2.43, 2.45, 2.47, 2.63, 2.67, 2.71], "Zn": [2.48]}, "next_atom_beyond_those_A": 3.12, "Voronoi_volume_A3": 16.2, "Bader_charge_e": -0.03}, "top_over_its_two_ends_eV": {"r²SCAN": [0.67, 1.87]}, "top_over_the_lowest_form_eV": {"r²SCAN": 2.42}}, {"hop": 5, "between_forms": ["G", "E"], "atoms_that_move_A": [["Ru", 2.7], ["Ru", 2.4]], "Ru_at_the_top": {"height_A": 0.97, "neighbours_A": {"Ru": [2.45, 2.45, 2.55, 2.66, 2.82, 2.82, 2.96, 2.96], "Zn": [2.53]}, "next_atom_beyond_those_A": 3.25, "Voronoi_volume_A3": 15.4, "Bader_charge_e": -0.06}, "top_over_its_two_ends_eV": {"r²SCAN": [0.77, 1.47]}, "top_over_the_lowest_form_eV": {"r²SCAN": 2.48}}, {"hop": 6, "between_forms": ["one that isn't listed", "one that isn't listed"], "atoms_that_move_A": [["Ru", 2.64], ["Ru", 2.17]], "Ru_at_the_top": {"height_A": 1.77, "neighbours_A": {"Ru": [2.42, 2.47, 2.47, 2.7, 2.84, 2.84, 2.91, 2.91], "Zn": [2.6]}, "next_atom_beyond_those_A": 3.42, "Voronoi_volume_A3": 15.6, "Bader_charge_e": -0.05}, "top_over_the_lowest_form_eV": {"r²SCAN": 2.48}}, {"hop": 7, "between_forms": ["one that isn't listed", "one that isn't listed"], "atoms_that_move_A": [["Ru", 2.58]], "Ru_at_the_top": {"height_A": 1.09, "neighbours_A": {"Zn": [2.44], "Ru": [2.47, 2.48, 2.53, 2.7, 2.7, 2.84, 2.96, 2.96]}, "next_atom_beyond_those_A": 3.47, "Voronoi_volume_A3": 16.3, "Bader_charge_e": -0.06}, "top_over_the_lowest_form_eV": {"r²SCAN": 2.52}}], "lowest_route_along_[0001]": {"hops_in_a_repeat": 8, "repeat_A": {"[0001]": 4.26, "[4-510]": 0.0}, "highest_hop": 2, "migration_barrier_eV": {"r²SCAN": 1.86, "PBEsol": 1.96, "RPBE": 1.7}}, "lowest_route_along_[4-510]": {"hops_in_a_repeat": 17, "repeat_A": {"[0001]": 0.0, "[4-510]": 7.15}, "highest_hop": 7, "migration_barrier_eV": {"r²SCAN": 2.52, "PBEsol": 2.62, "RPBE": 2.28}}}, {"defect": "Zn as an interstitial, or on a site beside an interstitial Ru atom", "searched": {"PET-MAD": {"starts": 195, "forms": 94, "paths": 1416}, "r²SCAN": {"forms": 24, "paths": 10, "further_tops_looked_at": 27}}, "forms": [{"form": "A", "Zn": {"height_A": 0.68, "neighbours_A": {"Ru": [2.25, 2.33, 2.45, 2.53, 2.53, 2.59, 2.59, 2.61, 2.64]}, "next_atom_beyond_those_A": 3.41, "Voronoi_volume_A3": 12.5, "from_the_nearest_Ru_site_A": 1.69, "Bader_charge_e": 0.17}, "over_the_lowest_form_eV": {"r²SCAN": 0.0}}, {"form": "B", "Zn": {"height_A": 1.85, "neighbours_A": {"Ru": [2.26, 2.34, 2.46, 2.52, 2.53, 2.59, 2.59, 2.59, 2.69]}, "next_atom_beyond_those_A": 3.42, "Voronoi_volume_A3": 12.6, "from_the_nearest_Ru_site_A": 0.88, "Bader_charge_e": 0.18}, "Ru_atom_farthest_off_a_site": {"height_A": 0.41, "neighbours_A": {"Zn": [2.26], "Ru": [2.5, 2.57, 2.57, 2.58, 2.6, 2.65, 2.65, 2.65]}, "next_atom_beyond_those_A": 3.42, "Voronoi_volume_A3": 13.9, "from_the_nearest_Ru_site_A": 1.4}, "Zn_to_that_A": 2.26, "host_atoms_well_off_their_sites": 2, "over_the_lowest_form_eV": {"r²SCAN": 0.01}}, {"form": "C", "Zn": {"height_A": 1.86, "neighbours_A": {"Ru": [2.25, 2.34, 2.46, 2.53, 2.53, 2.61, 2.61, 2.62, 2.73]}, "next_atom_beyond_those_A": 3.4, "Voronoi_volume_A3": 12.8, "from_the_nearest_Ru_site_A": 0.88, "Bader_charge_e": 0.19}, "Ru_atom_farthest_off_a_site": {"height_A": 0.4, "neighbours_A": {"Zn": [2.25], "Ru": [2.5, 2.56, 2.56, 2.59, 2.59, 2.63, 2.63, 2.64]}, "next_atom_beyond_those_A": 3.4, "Voronoi_volume_A3": 13.8, "from_the_nearest_Ru_site_A": 1.39}, "Zn_to_that_A": 2.25, "host_atoms_well_off_their_sites": 1, "over_the_lowest_form_eV": {"r²SCAN": 0.06}}, {"form": "D", "Zn": {"height_A": 0.67, "neighbours_A": {"Ru": [2.43, 2.53, 2.56, 2.62, 2.62, 2.64, 2.66, 2.67, 2.75, 2.87, 3.17]}, "next_atom_beyond_those_A": 3.52, "Voronoi_volume_A3": 14.1, "from_the_nearest_Ru_site_A": 0.13, "Bader_charge_e": 0.27}, "Ru_atom_farthest_off_a_site": {"height_A": 0.5, "neighbours_A": {"Ru": [2.14, 2.46, 2.51, 2.57, 2.58, 2.59, 2.6, 2.68], "Zn": [2.67]}, "next_atom_beyond_those_A": 3.43, "Voronoi_volume_A3": 13.2, "from_the_nearest_Ru_site_A": 1.5}, "Zn_to_that_A": 2.67, "host_atoms_well_off_their_sites": 1, "over_the_lowest_form_eV": {"r²SCAN": 0.32}}, {"form": "E", "Zn": {"height_A": 2.33, "neighbours_A": {"Ru": [2.54, 2.55, 2.62, 2.64, 2.71, 2.73, 2.74, 2.84, 2.9, 2.94, 3.2]}, "next_atom_beyond_those_A": 3.63, "Voronoi_volume_A3": 15.7, "from_the_nearest_Ru_site_A": 0.14, "Bader_charge_e": 0.3}, "Ru_atom_farthest_off_a_site": {"height_A": 0.46, "neighbours_A": {"Ru": [2.16, 2.48, 2.55, 2.57, 2.58, 2.59, 2.65, 2.65, 2.71]}, "next_atom_beyond_those_A": 3.46, "Voronoi_volume_A3": 13.6, "from_the_nearest_Ru_site_A": 1.46}, "Zn_to_that_A": 3.74, "host_atoms_well_off_their_sites": 2, "over_the_lowest_form_eV": {"r²SCAN": 0.44}}, {"form": "F", "Zn": {"height_A": 0.58, "neighbours_A": {"Ru": [2.61, 2.63, 2.64, 2.65, 2.65, 2.65, 2.66, 2.66, 2.66, 2.66, 2.74]}, "next_atom_beyond_those_A": 3.62, "Voronoi_volume_A3": 13.7, "from_the_nearest_Ru_site_A": 0.09, "Bader_charge_e": 0.24}, "Ru_atom_farthest_off_a_site": {"height_A": 0.47, "neighbours_A": {"Ru": [2.13, 2.47, 2.55, 2.56, 2.57, 2.58, 2.6, 2.6, 2.69]}, "next_atom_beyond_those_A": 3.42, "Voronoi_volume_A3": 13.1, "from_the_nearest_Ru_site_A": 1.47}, "Zn_to_that_A": 4.76, "host_atoms_well_off_their_sites": 1, "over_the_lowest_form_eV": {"r²SCAN": 0.5}}], "main_hops": [{"hop": 1, "between_forms": ["E", "one that isn't listed"], "atoms_that_move_A": [["Ru", 1.61], ["Ru", 0.96]], "Ru_at_the_top": {"height_A": 1.8, "neighbours_A": {"Ru": [2.36, 2.39, 2.48, 2.5, 2.57, 2.66, 2.79], "Zn": [2.43]}, "next_atom_beyond_those_A": 3.28, "Voronoi_volume_A3": 14.3, "Bader_charge_e": -0.02}, "top_over_the_lowest_form_eV": {"r²SCAN": 1.08}}, {"hop": 2, "between_forms": ["E", "B"], "atoms_that_move_A": [["Zn", 2.34], ["Ru", 2.32]], "Zn_at_the_top": {"height_A": 1.88, "neighbours_A": {"Ru": [2.36, 2.37, 2.43, 2.45, 2.48]}, "next_atom_beyond_those_A": 2.77, "Voronoi_volume_A3": 14.8, "Bader_charge_e": 0.26}, "top_over_its_two_ends_eV": {"r²SCAN": [0.72, 1.15]}, "top_over_the_lowest_form_eV": {"r²SCAN": 1.16}}, {"hop": 3, "between_forms": ["one that isn't listed", "one that isn't listed"], "atoms_that_move_A": [["Ru", 2.62], ["Zn", 2.47], ["Ru", 2.37]], "Zn_at_the_top": {"height_A": 1.35, "neighbours_A": {"Ru": [2.32, 2.37, 2.43, 2.5, 2.53, 2.74, 2.91, 2.93]}, "next_atom_beyond_those_A": 3.44, "Voronoi_volume_A3": 15.2, "Bader_charge_e": 0.28}, "top_over_the_lowest_form_eV": {"r²SCAN": 3.32}}, {"hop": 4, "between_forms": ["F", "D"], "atoms_that_move_A": [["Ru", 2.63], ["Zn", 2.63]], "Zn_at_the_top": {"height_A": 0.5, "neighbours_A": {"Ru": [2.32, 2.44, 2.5, 2.5, 2.55, 2.56, 2.72, 2.72, 2.82]}, "next_atom_beyond_those_A": 3.35, "Voronoi_volume_A3": 13.8, "Bader_charge_e": 0.19}, "top_over_its_two_ends_eV": {"r²SCAN": [2.91, 3.09]}, "top_over_the_lowest_form_eV": {"r²SCAN": 3.41}}], "lowest_route_along_[0001]": {"hops_in_a_repeat": 4, "repeat_A": {"[0001]": 4.26, "[4-510]": 0.0}, "highest_hop": 2, "migration_barrier_eV": {"r²SCAN": 1.16, "PBEsol": 1.3, "RPBE": 1.04}}, "lowest_route_along_[4-510]": {"hops_in_a_repeat": 7, "repeat_A": {"[0001]": 0.0, "[4-510]": 7.15}, "highest_hop": 4, "migration_barrier_eV": {"r²SCAN": 3.41, "PBEsol": 3.64, "RPBE": 3.15}}}], "result": {"in the perfect crystal": {"carried_in_r²SCAN_by": "Zn in place of Ru, with one Ru vacancy", "activation_energy_eV": {"r²SCAN": 4.71, "PBEsol": 4.98, "RPBE": 4.4}}, "along [0001]": {"carried_in_r²SCAN_by": "Zn as an interstitial, or on a site beside an interstitial Ru atom", "activation_energy_eV": {"r²SCAN": 2.52, "PBEsol": 2.66, "RPBE": 2.47}}, "along [4-510]": {"carried_in_r²SCAN_by": "Zn in place of Ru, with one Ru vacancy", "activation_energy_eV": {"r²SCAN": 3.44, "PBEsol": 3.59, "RPBE": 3.27}}, "easiest_top_over_the_lowest_state_in_the_perfect_crystal_eV": {"r²SCAN": 1.61, "PBEsol": 1.74, "RPBE": 1.54}, "easiest_direction_less_the_perfect_crystal_eV": {"r²SCAN": -2.19, "PBEsol": -2.32, "RPBE": -1.94}, "with_the_segregation_energy_counted": {"about": "That difference plus the segregation energy is the change in the activation energy of the flux of Zn, while it's dilute and in equilibrium with the perfect crystal. A strongly bound one soon fills its sites, and then gains less.", "easiest_direction_less_the_perfect_crystal_eV": {"r²SCAN": -3.1, "PBEsol": -3.25, "RPBE": -2.86}, "agreement": "The methods agree on the sign. In r²SCAN, PBEsol and RPBE that flux has a lower activation energy along the boundary. They span 0.39 eV, or 12% of the largest."}, "log10_rates": {"about": "The common logarithm of (kT/h) exp(−E/kT), per second, with that activation energy as E. The prefactor is assumed, and entropies and correlation are left out, so it may be off by a few powers of ten.", "at_100_C": {"easiest direction": {"r²SCAN": -21.1, "PBEsol": -23.0, "RPBE": -20.5, "spread": 2.5}, "perfect crystal": {"r²SCAN": -50.7, "PBEsol": -54.4, "RPBE": -46.5, "spread": 7.9}}, "at_400_C": {"easiest direction": {"r²SCAN": -5.7, "PBEsol": -6.8, "RPBE": -5.3, "spread": 1.5}, "perfect crystal": {"r²SCAN": -22.1, "PBEsol": -24.1, "RPBE": -19.8, "spread": 4.3}}}}, "structures": {"of": "Zn as an interstitial, or on a site beside an interstitial Ru atom, at the boundary, relaxed in r²SCAN", "cell_A": [[4.2623, 7.1544, 0.0], [-4.2623, 7.1544, 0.0], [0.0, 0.0, 24.4834]], "boundary_at_z_A": 12.24, "symbols": "Ru Ru Ru Ru Ru Ru Ru Ru Ru Ru Ru Ru Ru Ru Ru Ru Ru Ru Ru Ru Ru Ru Ru Ru Ru Ru Ru Ru Ru Ru Ru Ru Ru Ru Ru Ru Ru Ru Ru Ru Ru Ru Ru Ru Ru Ru Ru Ru Ru Ru Ru Ru Ru Ru Ru Ru Ru Ru Ru Ru Ru Ru Ru Ru Ru Ru Ru Ru Ru Ru Ru Ru Ru Ru Ru Ru Ru Ru Ru Ru Ru Ru Ru Ru Ru Ru Ru Ru Ru Ru Ru Ru Ru Ru Ru Ru Ru Ru Ru Ru Ru Ru Ru Ru Ru Ru Ru Ru Zn", "lowest_form_A": [[1.07, 2.71, 0.56], [3.2, 4.31, 0.59], [1.07, 0.13, 0.99], [3.2, 1.68, 1.77], [1.07, 2.33, 22.51], [3.2, 6.45, 23.43], [1.07, 4.99, 23.68], [3.2, 1.66, 23.88], [1.07, 9.87, 0.56], [3.2, 11.46, 0.59], [1.07, 7.28, 0.99], [3.2, 8.84, 1.77], [1.07, 9.48, 22.51], [3.2, 13.6, 23.43], [1.07, 12.14, 23.68], [3.2, 8.81, 23.88], [1.07, 4.82, 2.05], [3.2, 6.3, 2.32], [1.07, 2.23, 3.11], [3.2, 3.78, 3.28], [1.06, 6.84, 3.8], [3.2, 1.2, 4.26], [1.07, 4.29, 4.75], [3.2, 5.83, 5.0], [1.07, 1.73, 5.69], [3.2, 3.25, 5.94], [1.07, 6.34, 6.48], [3.2, 0.7, 6.86], [1.06, 3.78, 7.4], [3.2, 5.31, 7.64], [1.08, 1.23, 8.33], [3.2, 2.74, 8.62], [1.06, 5.82, 9.07], [3.2, 0.18, 9.47], [1.06, 3.25, 10.1], [3.2, 4.73, 10.21], [3.2, 2.24, 11.38], [0.97, 5.46, 11.62], [3.2, 4.46, 12.82], [1.06, 2.83, 12.83], [3.2, 6.97, 13.81], [1.04, 5.44, 14.04], [3.2, 2.36, 14.34], [1.11, 0.85, 14.7], [3.2, 4.92, 15.4], [1.07, 3.38, 15.59], [3.2, 0.31, 16.15], [1.06, 5.95, 16.57], [3.2, 2.85, 17.07], [1.08, 1.33, 17.34], [3.2, 5.43, 18.03], [1.07, 3.9, 18.26], [3.2, 0.81, 18.8], [1.07, 6.45, 19.2], [3.2, 3.37, 19.72], [1.07, 1.84, 19.95], [3.2, 5.92, 20.67], [1.07, 4.39, 20.94], [3.2, 1.31, 21.37], [1.06, 6.96, 21.82], [3.2, 3.9, 22.42], [1.07, 11.97, 2.05], [3.2, 13.45, 2.32], [1.06, 9.39, 3.11], [3.2, 10.94, 3.28], [1.07, 14.0, 3.8], [3.2, 8.36, 4.25], [1.06, 11.45, 4.75], [3.2, 12.98, 5.0], [1.06, 8.88, 5.69], [3.2, 10.41, 5.94], [1.06, 13.49, 6.48], [3.2, 7.88, 6.82], [1.07, 10.94, 7.4], [3.2, 12.48, 7.64], [1.05, 8.38, 8.33], [3.2, 9.89, 8.63], [1.07, 12.98, 9.07], [3.2, 7.38, 9.31], [1.07, 10.4, 10.1], [3.2, 11.93, 10.22], [0.96, 7.87, 11.09], [3.2, 9.38, 11.34], [1.16, 12.62, 11.62], [3.2, 11.56, 12.83], [1.07, 9.98, 12.83], [3.2, 14.15, 13.29], [1.09, 12.6, 14.04], [3.2, 9.49, 14.38], [1.03, 8.01, 14.7], [3.2, 12.07, 15.41], [1.06, 10.53, 15.59], [3.2, 7.49, 16.26], [1.07, 13.1, 16.57], [3.2, 10.02, 17.06], [1.06, 8.48, 17.34], [3.2, 12.59, 18.02], [1.06, 11.05, 18.26], [3.2, 7.97, 18.83], [1.07, 13.6, 19.2], [3.2, 10.53, 19.72], [1.06, 9.0, 19.95], [3.2, 13.07, 20.67], [1.06, 11.54, 20.94], [3.2, 8.47, 21.38], [1.07, 14.11, 21.82], [3.2, 11.05, 22.41], [1.16, 0.72, 11.09], [-1.07, -0.38, 11.56]], "top_of_the_easiest_route_A": [[1.07, 2.71, 0.56], [3.2, 4.31, 0.59], [1.07, 0.13, 0.99], [3.2, 1.68, 1.77], [1.07, 2.33, 22.51], [3.2, 6.45, 23.43], [1.07, 4.99, 23.68], [3.2, 1.66, 23.88], [1.07, 9.87, 0.56], [3.2, 11.46, 0.59], [1.07, 7.28, 0.99], [3.2, 8.84, 1.77], [1.07, 9.48, 22.51], [3.2, 13.6, 23.43], [1.07, 12.14, 23.68], [3.2, 8.81, 23.88], [1.07, 4.82, 2.05], [3.2, 6.3, 2.32], [1.07, 2.24, 3.1], [3.2, 3.79, 3.27], [1.07, 6.85, 3.8], [3.2, 1.2, 4.25], [1.07, 4.3, 4.74], [3.2, 5.83, 5.0], [1.08, 1.74, 5.68], [3.2, 3.27, 5.94], [1.08, 6.34, 6.47], [3.21, 0.71, 6.83], [1.08, 3.78, 7.4], [3.21, 5.32, 7.64], [1.08, 1.22, 8.31], [3.21, 2.74, 8.59], [1.08, 5.85, 9.09], [3.21, 0.21, 9.45], [1.08, 3.24, 10.05], [3.22, 4.8, 10.25], [1.08, 0.75, 10.97], [3.21, 2.26, 11.31], [1.08, 5.26, 11.58], [3.2, 4.4, 12.83], [1.11, 2.75, 12.86], [3.06, 6.82, 11.96], [1.09, 5.57, 13.98], [3.29, 2.42, 14.46], [3.18, 4.91, 15.44], [1.06, 3.35, 15.58], [3.22, 0.29, 16.17], [1.04, 5.89, 16.59], [3.18, 2.87, 17.07], [1.06, 1.32, 17.35], [3.2, 5.42, 18.03], [1.06, 3.9, 18.28], [3.19, 0.8, 18.82], [1.06, 6.44, 19.21], [3.19, 3.37, 19.74], [1.06, 1.83, 19.93], [3.19, 5.91, 20.68], [1.06, 4.39, 20.95], [3.19, 1.32, 21.37], [1.06, 6.96, 21.82], [3.19, 3.89, 22.42], [1.07, 11.97, 2.05], [3.2, 13.45, 2.32], [1.07, 9.39, 3.1], [3.2, 10.94, 3.27], [1.07, 14.0, 3.8], [3.2, 8.36, 4.25], [1.07, 11.45, 4.74], [3.2, 12.99, 5.0], [1.07, 8.89, 5.68], [3.21, 10.42, 5.94], [1.08, 13.5, 6.47], [3.21, 7.87, 6.82], [1.08, 10.94, 7.39], [3.21, 12.48, 7.64], [1.08, 8.38, 8.3], [3.21, 9.9, 8.59], [1.08, 13.01, 9.09], [3.22, 7.38, 9.44], [1.08, 10.43, 10.08], [3.21, 11.96, 10.23], [1.08, 7.94, 10.9], [3.22, 9.4, 11.32], [1.1, 12.5, 11.62], [3.24, 11.53, 12.82], [1.08, 9.98, 12.83], [3.34, 13.98, 12.04], [1.1, 12.44, 14.06], [3.13, 9.54, 14.42], [1.07, 7.9, 14.59], [3.22, 12.05, 15.43], [1.07, 10.51, 15.67], [3.08, 7.46, 16.35], [1.07, 13.1, 16.56], [3.22, 10.0, 17.06], [1.02, 8.48, 17.36], [3.19, 12.59, 18.03], [1.06, 11.06, 18.26], [3.19, 7.97, 18.84], [1.06, 13.6, 19.21], [3.18, 10.52, 19.73], [1.06, 8.99, 19.95], [3.19, 13.06, 20.68], [1.06, 11.55, 20.96], [3.2, 8.48, 21.38], [1.06, 14.11, 21.82], [3.2, 11.05, 22.42], [2.07, 0.41, 13.83], [-0.37, 0.09, 14.13]]}, "notes_on_the_results": {"doubts": ["For Zn as an interstitial, or on a site beside an interstitial Ru atom, at the boundary: in this narrow cell it can travel through its periodic image, by a closed row of displaced atoms or by leaving a part of itself behind, which is no lone defect's route. Such forms, and the hops whose proposed paths do so, were set aside. ", "For Zn as an interstitial, or on a site beside an interstitial Ru atom, at the boundary: at its highest point along [4-510] the two sides have sheared by 0.6 Å, which one defect couldn't do to a wide boundary, so that barrier may depend on the cell's width."]}, "run_times": ["search for forms and paths on the learned potential PET-MAD, 26 runs (95 to 109 atoms): 2 to 3,648 s each on 8 vCPUs (AMD EPYC, Intel Xeon).", "search for forms and paths on the learned potential PET-MAD, 3 runs (107 to 109 atoms): 1,172 to 5,000 s each on 16 vCPUs (AMD EPYC, Intel Xeon).", "force constants on the learned potential PET-MAD, from which DFT's optimiser starts, 23 runs (107 to 109 atoms): 32 to 266 s each on 8 vCPUs (AMD EPYC, Intel Xeon).", "r²SCAN relaxations of forms, paths and saddles in the DFT code, 29 runs (107 to 109 atoms): 11 to 176 s each on one H100.", "r²SCAN single point, with a search for lower electronic states, in the DFT code, 26 runs (107 to 109 atoms): 35 to 60 s each on one H100.", "PBEsol stresses of the perfect crystal, for its lattice, in the DFT code (2 atoms): 13 s on 16 vCPUs (AMD EPYC).", "PBEsol single point, with a search for lower electronic states, in the DFT code, 14 runs (95 to 109 atoms): 238 to 1,088 s each on 8 vCPUs (AMD EPYC, AMD EPYC 9755, Intel Xeon).", "RPBE stresses of the perfect crystal, for its lattice, in the DFT code (2 atoms): 13 s on 16 vCPUs (AMD EPYC).", "RPBE single point, with a search for lower electronic states, in the DFT code, 14 runs (95 to 109 atoms): 251 to 778 s each on 8 vCPUs (AMD EPYC, AMD EPYC 9755, Intel Xeon).", "r²SCAN single point, with a search for lower electronic states, in the DFT code (108 atoms): 37 s on one H200.", "r²SCAN relaxations of forms, paths and saddles in the DFT code, 10 runs (95 to 96 atoms): 195 to 823 s each on 8 vCPUs (AMD EPYC 9755, Intel Xeon).", "r²SCAN single point, with a search for lower electronic states, in the DFT code, 6 runs (95 to 96 atoms): 676 to 1,959 s each on 8 vCPUs (AMD EPYC, AMD EPYC 9755)."]}